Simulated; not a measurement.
{"formula": "La2Sc3Si4", "space_group": "P2_1/c", "property": "orbital make-up of the electronic states", "method": {"name": "r²SCAN, with Löwdin's projections of the states", "program": "our DFT code", "known_error": "In our tests on 61 crystals, our DFT code and VASP agreed within 0.05 eV on a centre and 1 point on a share nine times in ten, but another choice of orbitals often changes a share by 10 to 60% of itself, and typically moves a centre by 0.1 eV, or by 0.3 for an early metal's d and 0.7 for a metal's p."}, "notes": ["Our DFT code projects the states on free atoms' orbitals, made orthogonal by Löwdin's method, and our own script averages over energy, so counts and shares are approximate.", "A shell's centre is the mean energy of the middle 80% of its filled states, over all its element's atoms, and its marks are the means around their 10% and 90% points. Its count includes its share of the bonds, so a formally empty shell has one too.", "Energies are from the Fermi level, and states are counted down to −12 eV, or −17 for La 5d, Sc 3d and Si 3p. A shell may have gaps between its marks, so its centre is a mean and needn't be a level. Weight in a distant band can pull a mark far out, and the centre too.", "Densities of states are of both spins, and are converged to about 5%, except beside narrow peaks and in dips. Those at the Fermi level are averaged over about 0.1 eV, so beside a steep edge they take in its tail.", "The rest of the states lies in shells that aren't named, such as most elements' outer s, or in no orbital, as between the atoms. Most metals' empty p shells aren't projected on, so their neighbours' counts and shares take in part of that weight.", "The d shells of La and Sc are wide enough to take in part of the neighbours' states, so their weight in the filled states and at the Fermi level can be too high.", "The f shell of La is empty in the free atom, so its count is mixed in from other states, and its weight in the filled states and at the Fermi level depends much on the projection."], "structure": {"cell": {"a": 7.557, "b": 7.609, "c": 7.309, "beta": 108.06}, "sites": [["La", "4e", 0.3064, 0.1705, 0.4267], ["Sc", "2a", 0, 0, 0], ["Sc", "4e", 0.2463, 0.675, 0.2472], ["Si", "4e", 0.001, 0.1224, 0.629], ["Si", "4e", 0.4203, 0.5375, 0.6226]], "relaxed_in": "r²SCAN", "starting_structure": "a calculated one from the Alexandria database"}, "values": {"filled_shells": {"La 5d": {"electrons_per_atom": 2.3, "centre_eV": -2.32, "lower_mark_eV": -7.0, "upper_mark_eV": -0.3}, "La 4f": {"electrons_per_atom": 0.2, "centre_eV": -1.67, "lower_mark_eV": -4.7, "upper_mark_eV": -0.2}, "Sc 3d": {"electrons_per_atom": 1.8, "centre_eV": -1.68, "lower_mark_eV": -5.4, "upper_mark_eV": -0.2}, "Si 3p": {"electrons_per_atom": 3.1, "centre_eV": -2.36, "lower_mark_eV": -5.0, "upper_mark_eV": -1.1}}, "states_at_the_fermi_level_per_eV_per_atom": 0.82, "mean_states_per_eV_per_atom_in_ranges_from_the_fermi_level": {"−1.5 to 0 eV": 0.55, "−0.3 to 0 eV": 0.65, "0 to 0.3 eV": 0.97, "0 to 1.5 eV": 0.71}, "shares_at_the_fermi_level_percent": {"Sc 3d": 51, "La 5d": 28, "Si 3p": 12, "La 4f": 2, "the rest": 8}, "states_at_the_fermi_level_per_eV_per_atom_of_its_element": {"La 5d": 1.02, "La 4f": 0.09, "Sc 3d": 1.24, "Si 3p": 0.21}}, "ground_state": {"method": "r²SCAN", "program": "our DFT code", "energy_above_hull_meV_per_atom": 0, "magnetic_order": "none"}, "notes_on_the_results": {"notes": ["Within 1.5 eV of the Fermi level the density of states, per eV and atom and averaged over about 0.1 eV, is highest (1.14) at the lower end of that range. Within 1.5 eV of the Fermi level it is lowest (0.048) at −0.65 eV."]}, "run_times": {"this_property": ["Our DFT code, r²SCAN single point with density of states, 3 runs (18 atoms, 810-point k-mesh for the density of states, spin-polarised): from 3.6 min (5×5×5 k-mesh) to 7.6 min (448 k-points) on 16 vCPUs (AMD EPYC), summing to 15 min."]}}